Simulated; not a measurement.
{"subject": "Segregation of Si in place of Al to the metastable form of the coincidence interface of RuAl(110) with O-terminated α-quartz SiO2(0001)", "series": ["Guests in place of Al at the metastable form of the coincidence interface of RuAl(110) with O-terminated α-quartz SiO2(0001), in which the guest changes", "Si in place of Al at the interfaces of RuAl (CsCl type), in which the other material or the faces that meet changes"], "method": "Plane-wave PAW r²SCAN, at a cutoff of 540 eV, with no spin–orbit coupling, zero-point energy or entropy. The periodic cell has 234 sites and one guest for every 1.26 nm² of the interface, 8.4 Å from its images. Its size is fixed, and its second interface, whose atoms are held, is 13.8 Å away across the RuAl. The learned potential PET-MAD proposed forms at the interface from 73 starts. r²SCAN relaxed 7 of those forms, mostly the likeliest to be lowest. The perfect crystal, in a cell of 128 sites, was searched likewise. Throughout, the perfect crystal included, the guest replaces one Al atom. It may prefer another sort of site, which isn't compared here. A guest beside a vacancy wasn't tried, and a large one may lie lower there. Nor was it tried on the sites of the SiO2 or inside that, where it may lie lower. Relaxations ran to 0.015 eV/Å, looser than the program's default, on 3 k-points with a Gaussian smearing of 0.25 eV. Each energy is a single point on 19 k-points, at a smearing of 0.15 eV, with a search for lower electronic states, extrapolated to no smearing. In those the program solves a few k-points and interpolates to the rest, which isn't its default, and the search's trials take a coarser mesh. The other cells' meshes are about as dense. The other methods are such single points on r²SCAN's lowest structures, scaled to their own volume of RuAl: PBEsol (510 eV, lengths × 0.9975) and RPBE (510 eV, lengths × 1.0131). Neighbours are an element's atoms up to 1.25 times as far as its nearest. A segregation energy is a form's energy less that of the guest's lowest form in the perfect crystal, so a negative one means that the interface binds it. Whether the guest would dissolve or precipitate isn't tested.", "known_errors": "In our tests on 6 cases at interfaces, twice the area moved the lowest segregation energy by 0.04 eV on average (8% of the mean size, and at most 0.11 eV), and the change in the work of separation by 0.07 eV on average (8% of the mean size, and at most 0.18 eV). Harder searches on other potentials found a form over 0.05 eV lower, in the bulk or at the interface, in none of 20 random cases, and on the faces in 4 of 20. None of those tests had a compound wire or SiO2. ", "lab_check": "Too few measurements could be compared to pass or fail our segregation energies at interfaces. Against the only one, a loosely measured enthalpy at Al's interface with Al₂O₃, r²SCAN bound the guest too weakly, by 57% of the measured size.", "clean_interface": {"method": "r²SCAN", "surface_cells_of_wire_and_partner": [10, 6], "angle_between_their_shortest_lattice_vectors_deg": 0.0, "wire_strain_percent": 0, "partner_principal_strains_percent": [1.1, -1.0], "wire_thickness_A": 13.8, "partner_thickness_A": 10.8, "wire_atoms_in_a_full_layer": 20, "wire_atoms_added_at_the_interface": 12, "wires_outer_layers": [{"atoms": 12, "spacing_from_the_partners_first_layer_A": 1.1}], "pairs_across_the_interface": {"Al-O": {"shortest_A": 1.73, "within_2.24_A": {"pairs_per_nm2": 11.9, "mean_A": 1.87}}, "Al-Si": {"shortest_A": 2.62, "within_2.78_A": {"pairs_per_nm2": 0.8, "mean_A": 2.62}}, "Ru-O": {"shortest_A": 2.02, "within_2.54_A": {"pairs_per_nm2": 5.6, "mean_A": 2.19}}, "Ru-Si": {"shortest_A": 2.67, "within_3.08_A": {"pairs_per_nm2": 1.6, "mean_A": 2.83}}}, "work_of_separation_J_m2": 5.75, "parted_face": "The faces keep the interface's own arrangement or number of atoms, so they aren't both perfect.", "work_of_adhesion_against_a_perfect_face_J_m2": 5.1, "work_of_parting_one_layer_within_the_wire_J_m2": 2.83, "bonds_that_the_partners_bare_face_formed_A": {"O-O": [1.45, 1.61, 1.61, 1.62, 1.62]}, "partner": "Every layer of it has distorted, by 0.16 to 1.11 Å.", "doubts": ["Some of these results are doubtful; see the notes after them."], "found_by": "learned potentials' searches over translations and the number of the wire's formula units, with the lowest forms relaxed in r²SCAN. The orientation and termination were chosen, and the interface was kept sharp.", "antisites": "The clean interface already has Ru on sites of the crystal's Al (0.5 to 2.6 Å from the plane). Sites here are named by their atoms in the clean cell. So a guest or vacancy in such an atom's place is really on the other sublattice, and its binding includes that antisite's removal, while the other element in its place restores the crystal's order.", "notes_on_the_results": {"doubts": ["It has an electronic state 0.21 eV a cell below the one in which it was relaxed."]}}, "doubts": ["Some of these results are doubtful; see the notes after them."], "in_the_perfect_crystal": [{"form": "in place of Al", "r²SCAN": {"site_without_the_guest": {"neighbours": "8 Ru at a mean 2.58 Å and 6 Al at a mean 2.98 Å", "Voronoi_volume_A3": 13.3}, "guest_to_neighbours_A": {"Ru": [2.52, 2.52, 2.52, 2.53, 2.53, 2.53, 2.53, 2.53], "Al": [3.02, 3.02, 3.02, 3.02, 3.02, 3.02]}, "guest_Voronoi_volume_A3": 12.7, "largest_move_of_the_host_A": 0.06, "guest_Bader_charge_e": 0.58}}], "at_the_interface": [{"form": "in place of Al, 3.0 Å from the plane (the tightest site)", "such_places_per_nm2": 0.79, "r²SCAN": {"site_without_the_guest": {"neighbours": "8 Ru at a mean 2.52 Å and 4 Al at a mean 2.95 Å", "Voronoi_volume_A3": 12.6}, "guest_to_neighbours_A": {"Ru": [2.32, 2.33, 2.35, 2.51, 2.52, 2.54, 2.6, 2.6], "Al": [2.79, 2.86, 3.06, 3.21]}, "guest_Voronoi_volume_A3": 12.0, "largest_move_of_the_host_A": 0.1, "guest_Bader_charge_e": 0.93, "segregation_energy_eV": -0.27}}, {"form": "in place of Al, 2.8 Å from the plane", "such_places_per_nm2": 0.79, "r²SCAN": {"site_without_the_guest": {"neighbours": "6 Ru at a mean 2.55 Å, 6 Al at a mean 2.87 Å and 1 O at a mean 3.21 Å", "Voronoi_volume_A3": 13.9}, "guest_to_neighbours_A": {"Ru": [2.38, 2.39, 2.48, 2.5, 2.53, 2.61], "Al": [2.69, 2.73, 2.88, 2.98, 2.99, 3.1], "O": [3.27]}, "guest_Voronoi_volume_A3": 13.3, "largest_move_of_the_host_A": 0.08, "guest_Bader_charge_e": 0.32, "segregation_energy_eV": 0.08}}, {"form": "in place of Al, 2.6 Å from the plane", "such_places_per_nm2": 0.79, "r²SCAN": {"site_without_the_guest": {"neighbours": "7 Ru at a mean 2.58 Å, 7 Al at a mean 3.21 Å and 2 O at a mean 3.58 Å", "Voronoi_volume_A3": 15.0}, "guest_to_neighbours_A": {"Ru": [2.46, 2.47, 2.47, 2.48, 2.51, 2.52, 2.52], "Al": [2.92, 2.99, 3.09, 3.22, 3.36, 3.6, 3.65]}, "guest_Voronoi_volume_A3": 14.0, "largest_move_of_the_host_A": 0.2, "guest_Bader_charge_e": 0.62, "segregation_energy_eV": 0.1}}, {"form": "in place of Al, 2.8 Å from the plane", "such_places_per_nm2": 0.79, "r²SCAN": {"site_without_the_guest": {"neighbours": "6 Ru at a mean 2.56 Å, 6 Al at a mean 2.93 Å and 1 O at a mean 3.29 Å", "Voronoi_volume_A3": 14.6}, "guest_to_neighbours_A": {"Ru": [2.39, 2.39, 2.49, 2.5, 2.52, 2.56], "Al": [2.83, 2.88, 2.92, 2.95, 3.02, 3.19]}, "guest_Voronoi_volume_A3": 13.9, "largest_move_of_the_host_A": 0.11, "guest_Bader_charge_e": 0.45, "segregation_energy_eV": 0.11}}, {"form": "in place of Al, 2.7 Å from the plane", "such_places_per_nm2": 0.79, "r²SCAN": {"site_without_the_guest": {"neighbours": "7 Ru at a mean 2.61 Å, 5 Al at a mean 2.96 Å and 1 O at a mean 3.22 Å", "Voronoi_volume_A3": 15.1}, "guest_to_neighbours_A": {"Ru": [2.41, 2.48, 2.49, 2.49, 2.51, 2.51, 2.96], "Al": [2.78, 2.96, 2.97, 3.04, 3.06]}, "guest_Voronoi_volume_A3": 14.3, "largest_move_of_the_host_A": 0.09, "guest_Bader_charge_e": 0.45, "segregation_energy_eV": 0.14}}, {"form": "in place of Al, 2.6 Å from the plane (the roomiest site)", "such_places_per_nm2": 0.79, "r²SCAN": {"site_without_the_guest": {"neighbours": "6 Ru at a mean 2.59 Å and 5 Al at a mean 2.98 Å", "Voronoi_volume_A3": 17.2}, "guest_to_neighbours_A": {"Ru": [2.44, 2.45, 2.49, 2.51, 2.55, 2.56], "Al": [2.81, 2.96, 3.0, 3.06, 3.11]}, "guest_Voronoi_volume_A3": 16.2, "largest_move_of_the_host_A": 0.08, "guest_Bader_charge_e": 0.43, "segregation_energy_eV": 0.19}}, {"form": "in place of Al, 2.6 Å from the plane", "such_places_per_nm2": 0.79, "r²SCAN": {"site_without_the_guest": {"neighbours": "7 Ru at a mean 2.64 Å, 5 Al at a mean 3.14 Å and 3 O at a mean 3.83 Å", "Voronoi_volume_A3": 17.0}, "guest_to_neighbours_A": {"Ru": [2.43, 2.47, 2.5, 2.52, 2.52, 2.54, 2.95], "Al": [2.86, 3.07, 3.08, 3.11]}, "guest_Voronoi_volume_A3": 16.1, "largest_move_of_the_host_A": 0.19, "guest_Bader_charge_e": 0.46, "segregation_energy_eV": 0.19}}], "lowest_form": {"segregation_energy_eV": {"r²SCAN": -0.27, "PBEsol": -0.25, "RPBE": -0.28}, "agreement": "The methods agree on the sign. In r²SCAN, PBEsol and RPBE the interface binds the guest. They span 0.03 eV, or 11% of the largest."}, "cohesion": {"method": "The cell is parted between its two materials by 13 Å of vacuum, with a dipole correction, and relaxed. The change in the work of separation is the guest's energy on the faces less that in its lowest form at the interface (Rice and Wang's measure), so a positive one strengthens it and a negative one embrittles it. This is ideal brittle parting, with no plasticity, and it matters only as far as the guest gathers there. r²SCAN relaxed 6 of the potential's forms on the faces. The two materials stay joined at the cell's second interface.", "lab_check": "This sort missed its lab check, of the sign of a guest's effect on adhesion. With the guest in the lowest form that counted on either face, r²SCAN (in some cases r²SCAN+rVV10) had the right sign in 12 of 13 cases where it lowers a measured adhesion, and in 6 of 11 where it raises one (3 of 11 before we found values on oxides' faces unsound, and stopped counting them). With the guest kept on the wire's face those were 9 of 13 and 9 of 11. Most of the measurements are loose, and a bare face can be far more reactive than a real one.", "doubts": ["The bare oxygen-rich face is far more reactive than a real one, and the lowest way of pairing its oxygens wasn't searched for.", "Some of these results are doubtful; see the notes after them."], "with_the_guest_on_the_face_of_the_wire": {"form": "in place of Al, 2.3 Å beneath the outermost plane of the face of RuAl", "r²SCAN": {"site_without_the_guest": {"neighbours": "8 Ru at a mean 2.53 Å and 6 Al at a mean 3.05 Å", "Voronoi_volume_A3": 12.7}, "guest_to_neighbours_A": {"Ru": [2.35, 2.36, 2.41, 2.48, 2.5, 2.54, 2.56, 2.57], "Al": [2.85, 2.91, 3.09, 3.11, 3.21, 3.42]}, "guest_Voronoi_volume_A3": 12.1, "largest_move_of_the_host_A": 0.11, "guest_Bader_charge_e": 0.96, "change_in_work_function_eV": -0.02, "segregation_energy_eV": -0.09}, "change_in_work_of_separation_eV_per_guest": {"r²SCAN": 0.18, "PBEsol": 0.11, "RPBE": 0.15}, "at_this_coverage": {"r²SCAN": {"J_m2": 0.02, "percent_of_the_clean_work": 0.4}}, "agreement": "The methods agree on the sign. In r²SCAN, PBEsol and RPBE it raises the work of this parting, which may not be the easiest. They span 0.07 eV, or 39% of the largest."}, "with_the_guest_on_the_face_of_the_other_material": "No value is given. That parting may be the easier one.", "notes_on_the_results": {"doubts": ["In r²SCAN, PBEsol and RPBE, on the faces, the cell without the guest is magnetic, and the guest can change its moments.", "The clean RuAl parts more easily within itself, so this isn't where the joint would break, and its own atoms may also gain by staying on the other face.", "So its faces are metastable, and the value of a guest that disturbs them is unsure by up to about 2.1 eV."]}}, "structure": {"about": "The lowest form at the interface, relaxed in r²SCAN, in Å, from the guest outwards. The interface is normal to z.", "cell": [[0.0, 8.436, 0.0], [-14.914, 0.0, 0.0], [-0.378, -0.368, 24.604]], "atoms": "Si 0.00 0.00 0.00; Ru 0.92 0.09 2.12; Ru -1.52 -0.04 -1.77; Ru 1.48 0.00 -1.82; Ru -1.40 -2.06 0.34; Ru 1.41 2.04 0.42; Ru -1.53 2.00 0.32; Ru -1.41 -0.04 2.18; Ru 1.59 -2.04 0.30; Al -0.01 2.10 -1.84; Al 0.03 -2.13 -1.90; Al 3.05 0.08 0.26; Al -3.19 -0.05 0.35; Al -0.09 2.85 2.31; Al 0.83 -2.52 2.56; Al -0.04 -0.01 -3.93; Al 2.98 2.09 -1.75; Al -3.04 2.09 -1.79; Al 2.96 -2.11 -1.91; Al -3.01 -2.14 -1.82; Ru -0.02 -4.11 0.31; Ru -2.99 -2.19 2.15; O 1.07 -1.38 3.92; Al 3.07 1.98 2.44; O 2.74 0.50 3.40; Ru -3.01 2.12 2.45; O -2.52 0.62 3.74; Ru 1.47 2.10 -3.90; Ru -1.53 2.10 -3.90; Ru -1.52 -2.14 -3.90; Ru 1.47 -2.12 -3.97; Ru -1.49 4.19 -1.76; Ru 1.49 4.19 -1.77; O -1.23 2.79 3.72; Ru 4.30 -2.14 0.35; Ru 4.47 -0.02 -1.80; Ru -4.51 -0.04 -1.78; Al 2.98 -0.01 -3.92; Al -3.01 -0.02 -3.91; Si 1.91 -0.18 4.62; Ru -4.54 2.08 0.46; Al -2.82 4.17 0.37; Al 2.89 4.14 0.36; Ru 4.58 2.13 0.45; Ru -4.62 -2.20 0.36; O 0.46 -3.98 3.48; O 0.90 0.89 5.29; Al -0.01 4.20 -3.89; O -4.26 -1.32 3.72; Si -3.46 -0.31 4.68; O 3.29 3.15 3.71; Al 5.92 -0.13 0.32; Al -6.04 0.00 0.19; Si -0.60 3.95 4.64; Ru 1.48 -0.03 -6.03; Ru -1.54 0.00 -6.03; Ru 4.44 2.09 -3.92; Ru -4.50 2.08 -3.89; Ru 4.46 -2.13 -3.93; Ru -4.49 -2.13 -3.93; Ru 4.40 4.20 -1.79; O -2.48 -1.02 5.76; Ru -4.49 4.21 -1.70; Ru -4.31 4.09 2.34; O -1.67 -3.40 5.15; Al 0.00 2.07 -6.05; Al -0.06 -2.11 -6.04; Al -3.04 4.19 -3.89; Al 2.96 4.20 -3.94; O 2.86 -0.73 5.81; Al 5.93 -2.13 -1.75; Al 5.92 2.10 -1.86; Al -6.01 2.08 -1.78; Al -5.76 -1.71 2.75; Al -6.03 -2.13 -1.88; Al 5.86 -2.35 2.35; Si 0.71 1.97 6.47; O 0.25 3.40 5.89; Al -6.15 1.62 2.49; O 3.63 -3.09 5.07; Al 2.92 2.10 -6.03; Si -1.83 -2.35 6.39; Al -2.99 -2.14 -6.04; Al -3.03 2.10 -6.04; Al 2.99 -2.13 -6.08; O -4.50 0.65 5.46; Al 5.94 -0.01 -3.92; Al -5.99 -0.03 -3.91; O 6.00 -1.32 3.73; Al 5.93 -4.12 0.15; Al -6.07 4.10 0.37; O -0.38 -2.11 7.03; Si 4.35 4.05 4.45; Ru -1.49 4.18 -6.00; O -6.64 0.03 3.43; Ru 4.43 -0.01 -6.02; Ru 1.44 4.21 -6.03; Si 3.33 -2.17 6.36; Ru -4.48 -0.02 -6.03; Al 6.44 3.06 2.50; O -5.76 -3.34 3.61; Ru 7.29 2.07 0.43; Ru 7.39 -0.03 -1.80; O -0.45 1.46 7.46; O 5.57 -3.99 3.35; Ru -7.38 -2.15 0.48; O 2.12 2.17 7.23; O -2.97 2.21 6.93; O 6.14 0.95 5.02; Si -4.48 1.96 6.39; Al -0.05 -0.01 -8.08; O 2.17 -2.79 7.32; O -5.05 3.21 5.50; Al 5.92 4.19 -3.87; Al -5.96 4.20 -3.87; O 5.12 3.27 5.64; Si 7.00 -0.32 4.46; O -7.04 2.82 3.73; Si -1.91 1.76 8.08; Si 0.75 -2.59 8.09; Ru 1.43 -2.12 -8.16; Ru -1.53 2.08 -8.16; O -2.83 -2.92 7.54; Ru 4.45 4.19 -6.02; Ru -4.50 4.21 -6.00; Ru -1.51 -2.12 -8.20; Ru 1.49 2.07 -8.23; Ru 7.41 -2.14 -3.92; Ru 7.44 2.09 -3.92; Al 2.98 -0.03 -8.14; Si 5.72 1.92 6.25; Al -3.01 -0.03 -8.18; Al 5.94 2.08 -6.04; Al -5.95 2.09 -6.02; Si -6.23 3.95 4.65; O 4.63 1.29 7.28; Al 5.93 -2.12 -6.04; Ru 7.44 4.19 -1.79; Al -6.00 -2.12 -6.04; O 4.70 -1.97 7.19; Si 3.30 1.59 8.16; O -5.28 -2.28 6.94; O -2.35 0.39 8.81; Al -0.03 4.20 -8.17; O -7.21 -1.02 5.74; O 2.85 0.20 8.83; O 0.87 -1.44 9.22; Ru 4.40 2.11 -8.15; Al -2.90 4.23 -8.03; O -5.41 1.66 7.67; Ru -4.48 -2.16 -8.16; Al 2.89 4.22 -8.09; Ru 7.44 -0.02 -6.02; Si -4.28 -2.60 8.17; Ru 4.49 -2.17 -8.23; Ru -4.51 2.17 -8.29; O 0.33 -3.97 8.83; Si -6.84 -2.36 6.55; O -1.81 2.97 9.16; O -7.17 -3.70 5.69; Al 5.88 0.02 -8.06; Al -5.92 -0.02 -8.08; Si 1.82 -0.36 9.95; O -4.25 -1.35 9.20; O 7.04 2.28 7.10; Ru 1.38 0.07 -10.16; O 3.56 2.65 9.35; Ru -1.27 -0.08 -10.28; Al -0.09 2.37 -10.12; Ru 7.43 4.19 -5.96; Si 5.68 -2.42 8.38; Si -3.30 -0.26 9.93; Al -0.02 -2.39 -10.20; O 0.95 0.84 10.57; Al 2.88 -1.97 -10.08; Si -0.76 3.92 9.92; Al -2.88 1.81 -10.19; Al -3.03 -1.96 -10.21; Al 5.99 4.17 -8.04; O -4.81 -3.90 8.97; Al -6.08 4.25 -8.01; Si -6.89 1.83 8.29; O 7.21 -2.47 7.90; O 5.27 -3.89 8.90; Al 3.04 1.99 -10.46; O -1.51 -3.26 10.57; Ru 4.52 -0.05 -10.23; O 5.62 -1.35 9.59; Ru 7.39 -2.07 -8.20; Ru 7.49 2.06 -8.14; Ru -4.64 -0.01 -10.26; Ru 1.67 4.18 -10.32; Ru -1.83 4.20 -10.34; O -4.18 0.93 10.56; O -2.49 -0.96 11.13; O 2.63 -1.01 11.16; O -0.08 3.10 11.13; Si 4.32 3.89 10.02; O 3.31 -3.44 10.59; O -7.43 0.44 8.93; Ru -4.51 4.06 -9.95; O 0.10 1.42 -11.66; Ru 4.47 4.17 -10.04; Al 5.98 2.05 -10.03; O -0.32 -1.51 -11.77; Si 0.62 1.83 11.80; Al -5.91 -2.26 -10.16; O -6.86 2.95 9.45; Si 6.61 -0.20 10.12; Si -1.91 -2.31 11.82; Al 5.86 -2.20 -10.50; O 5.67 0.91 10.81; O 2.46 -2.61 -11.71; Al -6.18 2.07 -10.44; Si -5.82 4.00 10.11; O -2.58 -2.72 -11.80; O -2.73 2.54 -11.84; Si 3.14 -2.39 11.82; Ru 7.39 -0.13 -10.04; O 2.27 2.75 -11.95; O 4.77 1.98 -11.52; Si -4.42 1.89 11.84; O -4.99 3.29 11.29; O 5.23 3.41 11.27; O -5.11 -1.62 -11.76; O -5.13 1.53 -11.81; O 4.86 -1.66 -11.93; O -6.68 -3.24 10.75; Ru 7.42 4.21 -10.13; Si 5.54 2.00 11.97; O -7.29 -0.76 11.25; Si -6.80 -2.13 11.91; O 7.44 -2.24 -11.50; O 7.21 2.44 -11.63"}, "notes_on_the_results": {"doubts": ["The clean interface is only metastable. ", "In r²SCAN, at the interface, the final single point has forces of up to 0.33 eV/Å, so the form may lie somewhat lower.", "In r²SCAN and RPBE, at the interface, the cell without the guest is magnetic, which may be an artefact."]}, "run_times": ["relaxations with the learned potential PET-MAD, which propose the guest's sites, 3 runs (128 to 234 atoms): 38 to 1,590 s each on 16 vCPUs (AMD EPYC).", "r²SCAN relaxation, 2 runs (128 atoms): 159 to 219 s each on 8 vCPUs (AMD EPYC).", "r²SCAN single point, with a search for lower electronic states, in the DFT code (128 atoms): 33 s on one H100.", "r²SCAN single point, with a search for lower electronic states, in the DFT code, 11 runs (128 to 234 atoms): 35 to 313 s each on one H200.", "PBEsol stresses of the perfect crystal, for its lattice, in the DFT code (2 atoms): 5 s on 16 vCPUs (AMD EPYC).", "PBEsol single point, with a search for lower electronic states, in the DFT code, 6 runs (128 to 234 atoms): 22 to 109 s each on one H200.", "RPBE stresses of the perfect crystal, for its lattice, in the DFT code (2 atoms): 5 s on 16 vCPUs (AMD EPYC).", "RPBE single point, with a search for lower electronic states, in the DFT code, 6 runs (128 to 234 atoms): 22 to 135 s each on one H200.", "r²SCAN relaxation (234 atoms): 415 s on 16 vCPUs (Intel Xeon).", "r²SCAN relaxation, 16 runs (234 atoms): 15 to 69 s each on one H200."]}